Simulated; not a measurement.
{"series": "Defects on a site of Sc in L1₂ Al3Sc", "what_changes": "the guest", "about": "These values are gathered from the members' own records, and the series may have further members that aren't given here. A pair of members is compared in the methods that have both. The methods disagree on it if two put it in opposite orders, each by more than any stated margin, and it's otherwise too close to tell if one is within that margin. Signs are counted likewise. A percentage is null where the mean size is within the margin. Agreement between methods doesn't show that they're right.", "quantities": [{"quantity": "the relaxation volume, in Å³", "methods_and_checks": ["Plane-wave PAW DFT, from supercells' stresses, with each method on its own lattice. On about 4×4×4 k-points the main method (PBEsol, or RPBE in Fe, Co and Ni) missed 63 measured volumes of solutes and vacancies in elemental metals by just over 25% of their mean size on average, with every clear sign right, which narrowly fails a mark that was set beforehand. It was worst in iron and for both vacancies that were checked, whose contractions came out about twice the measured ones. No compound was checked. The series' departures from straight lines depend on the k-mesh, and are unsure."], "members": [{"member": "Ag on a site of Sc", "PBEsol": 1.0, "r²SCAN": 0.3, "RPBE": 1.7}, {"member": "Al on a site of Sc", "PBEsol": 0.8, "r²SCAN": -0.7, "RPBE": 0.2}, {"member": "Au on a site of Sc", "PBEsol": 3.4, "r²SCAN": 3.1, "RPBE": 4.1}, {"member": "Be on a site of Sc", "PBEsol": -4.0, "r²SCAN": -5.7, "RPBE": -4.5}, {"member": "Cd on a site of Sc", "PBEsol": 6.3, "r²SCAN": 5.4, "RPBE": 7.3}, {"member": "Co on a site of Sc", "PBEsol": -6.3, "r²SCAN": -7.0, "RPBE": -6.3}, {"member": "Cr on a site of Sc", "PBEsol": -8.5, "r²SCAN": -6.7, "RPBE": -7.9}, {"member": "Cu on a site of Sc", "PBEsol": -3.3, "r²SCAN": -4.1, "RPBE": -3.3}, {"member": "Fe on a site of Sc", "PBEsol": -9.6, "r²SCAN": -8.8, "RPBE": -9.2}, {"member": "Ga on a site of Sc", "PBEsol": 2.4, "r²SCAN": 1.2, "RPBE": 2.5}, {"member": "Ge on a site of Sc", "PBEsol": 2.6, "r²SCAN": 1.6, "RPBE": 2.5}, {"member": "Hf on a site of Sc", "PBEsol": -1.5, "r²SCAN": -2.0, "RPBE": -1.6}, {"member": "In on a site of Sc", "PBEsol": 9.7, "r²SCAN": 8.6, "RPBE": 10.5}, {"member": "Ir on a site of Sc", "PBEsol": -2.4, "r²SCAN": -3.0, "RPBE": -1.9}, {"member": "Li on a site of Sc", "PBEsol": -2.0, "r²SCAN": -2.5, "RPBE": -2.6}, {"member": "Mg on a site of Sc", "PBEsol": 2.4, "r²SCAN": 1.2, "RPBE": 2.2}, {"member": "Mn on a site of Sc", "PBEsol": -8.4, "r²SCAN": -6.4, "RPBE": -7.6}, {"member": "Mo on a site of Sc", "PBEsol": -9.9, "r²SCAN": -10.8, "RPBE": -10.6}, {"member": "Nb on a site of Sc", "PBEsol": -6.5, "r²SCAN": -7.0, "RPBE": -7.2}, {"member": "Ni on a site of Sc", "PBEsol": -4.6, "r²SCAN": -5.0, "RPBE": -4.5}, {"member": "P on a site of Sc", "PBEsol": 3.8, "r²SCAN": 4.5, "RPBE": 4.3}, {"member": "Pd on a site of Sc", "PBEsol": -1.1, "r²SCAN": -1.5, "RPBE": -0.7}, {"member": "Re on a site of Sc", "PBEsol": -10.7, "r²SCAN": -12.0, "RPBE": -11.4}, {"member": "Rh on a site of Sc", "PBEsol": -3.6, "r²SCAN": -4.1, "RPBE": -3.3}, {"member": "Ru on a site of Sc", "PBEsol": -6.3, "r²SCAN": -7.1, "RPBE": -6.0}, {"member": "S on a site of Sc", "PBEsol": 6.1, "r²SCAN": 6.6, "RPBE": 7.0}, {"member": "Sb on a site of Sc", "PBEsol": 11.2, "r²SCAN": 10.3, "RPBE": 11.5}, {"member": "Si on a site of Sc", "PBEsol": -0.8, "r²SCAN": -1.2, "RPBE": -0.4}, {"member": "Ta on a site of Sc", "PBEsol": -6.8, "r²SCAN": -7.6, "RPBE": -7.3}, {"member": "Ti on a site of Sc", "PBEsol": -6.6, "r²SCAN": -7.0, "RPBE": -7.0}, {"member": "W on a site of Sc", "PBEsol": -10.0, "r²SCAN": -11.2, "RPBE": -10.7}, {"member": "Y on a site of Sc", "PBEsol": 7.8, "r²SCAN": 8.2, "RPBE": 8.2}, {"member": "Zn on a site of Sc", "PBEsol": 0.0, "r²SCAN": -1.1, "RPBE": 0.2}, {"member": "Zr on a site of Sc", "PBEsol": -0.3, "r²SCAN": -0.4, "RPBE": -0.7}, {"member": "a vacancy of Sc", "PBEsol": -5.7, "r²SCAN": -6.0, "RPBE": -6.7}], "agreement": {"margin": 0.7, "all methods": {"on_each_member's_sign": {"agree": 29, "disagree": 0, "too_close_to_tell": 6}, "on_each_pair's_order": {"agree": 532, "disagree": 2, "too_close_to_tell": 61}}, "r²SCAN against PBEsol": {"on_each_member's_sign": {"agree": 31, "disagree": 0, "too_close_to_tell": 4}, "on_each_pair's_order": {"agree": 540, "disagree": 2, "too_close_to_tell": 53}, "mean_difference": -0.471, "mean_absolute_difference_as_percent_of_the_mean_size": 16.4, "mean_absolute_difference_in_changes_between_members_as_percent_of_their_mean_size": 12.7}, "RPBE against PBEsol": {"on_each_member's_sign": {"agree": 30, "disagree": 0, "too_close_to_tell": 5}, "on_each_pair's_order": {"agree": 545, "disagree": 0, "too_close_to_tell": 50}, "mean_difference": 0.0629, "mean_absolute_difference_as_percent_of_the_mean_size": 9.4, "mean_absolute_difference_in_changes_between_members_as_percent_of_their_mean_size": 9.5}}}]}